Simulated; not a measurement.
{"formula": "Ca5In3", "space_group": "I4/mcm", "property": "plasma frequency and Fermi velocity", "method": {"name": "r²SCAN", "program": "The DFT code and BoltzTraP2 26.3.1", "known_error": "In our tests on 28 metals, its plasma frequencies missed the measured ones by 13% in the median and were mostly too high, most of all in the magnets Fe and FeSn, at 1.7 and 2.6 times the measured."}, "notes": ["BoltzTraP2 interpolated the bands from 301 irreducible k-points. The sums over the Fermi surface are at 300 K, without spin–orbit coupling. The plasma frequency is Drude's, unscreened. All electrons are taken to have one mean free path λ, which isn't calculated. Correlations that make electrons heavier are left out.", "These are the figures of the magnetic order that is given, and can change much with that order."], "caution": "The crystal's structure or ground state is in some doubt; see the notes after the results.", "values": {"plasma_frequency_eV": 2.45, "rms_fermi_velocity_1e5_m_per_s": 3.22, "resistivity_times_mean_free_path_1e-16_ohm_m2": 29.4, "lowest_plasma_frequency_eV": 2.16, "highest_plasma_frequency_eV": 2.95, "resistivity_times_mean_free_path_along_best_axis_1e-16_ohm_m2": 21.5, "resistivity_times_mean_free_path_along_worst_axis_1e-16_ohm_m2": 36.0, "spin_polarisation_of_current_percent": -17}, "structure": {"cell": {"a": 8.395, "c": 14.949}, "sites": [["Ca", "4c", 0, 0, 0], ["Ca", "16l", 0.1738, 0.6738, 0.1449], ["In", "4a", 0, 0, 0.25], ["In", "8h", 0.3795, 0.8795, 0]], "relaxed_in": "r²SCAN", "starting_structure": "a calculated one, made by putting other elements into a structure from the Materials Project or the Crystallography Open Database and relaxing it with the learned potential PET-OMat"}, "ground_state": {"method": "r²SCAN", "program": "dft", "energy_above_hull_meV_per_atom": 26, "magnetic_order": "ferromagnetic", "kind_of_order_is_decided_in_this_method": false}, "notes_on_the_results": {"notes": ["The plasma frequency is 2.16 eV in the ab plane and 2.95 along c, with a root mean square of 2.45.", "The resistivity times λ is 36.0 × 10⁻¹⁶ Ω m² in the ab plane and 21.5 along c, with a harmonic mean of 29.4.", "The mean plasma frequency is 1.57 eV for the majority spin and 1.88 eV for the minority spin, which add in squares. In these sums the two spins have 0.34 and 0.39 states per eV and atom, with root-mean-square velocities of 3.05 and 3.36 × 10⁵ m/s. With one relaxation time, the current's spin polarisation is 17%, in favour of the minority spin.", "The remaining notes are on the crystal's structure and ground state.", "The magnetic order is undecided, since no order with opposed spins was tried. DFT often gives a metal weak moments that the real one lacks, so this one's may not be real."]}, "run_times": {"this_property": ["r²SCAN single point with band energies, 7 runs (16 atoms, 200 k-points, spin-polarised): from 45 s (bands at 22 k-points) to 2.1 min (bands at 320 k-points) on 16 vCPUs (AMD EPYC), summing to 11 min.", "BoltzTraP2, band interpolation and Boltzmann transport, 4 runs (16 atoms, 18 bands): from 5 s (22 irreducible k-points) to 6 s (50 irreducible k-points) on 4 vCPUs (AMD EPYC), summing to 21 s.", "Together these used 2.9 vCPU-hours."]}}